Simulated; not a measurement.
{"formula": "Ti3Ni2Ir2", "space_group": "C2/m", "property": "optical response and colour of a metal", "method": {"name": "r²SCAN", "program": "dft", "known_error": "In our tests on 21 metals, its reflectance near 633 nm missed the measured one by 4 percentage points in the median, but by 19 to 28 in copper, TiN and AuAl₂, and in an earlier test by 38 in VN."}, "notes": ["The spectrum is that of independent particles, without local fields or spin–orbit coupling. The free electrons' damping isn't calculated, but taken as 0.1 eV. The transitions between bands are smeared by 0.1 eV, and their lifetimes, which would smooth peaks and dips, are left out.", "A reflectance is a flat surface's at normal incidence, and the colour is that of its mirror reflection in daylight. They and ε are means over polarisations. The film is free-standing and has that mean ε, and the sunlight is AM1.5G. The sphere is far smaller than the wavelength, and a value for a range is a mean over photon energy.", "The lowest plasmon is taken as the first energy at which ε₁ rises through zero with an ε₂ under 2, or under 5 if that zero is sharp. The strongest peak of energy loss can lie far higher. Over 8 eV ε₁ often grazes zero, so the plasmon can be many eV wide, and another zero could have counted. Its energy hasn't been tested against measurement."], "structure": {"cell": {"a": 8.095, "b": 3.91, "c": 6.201, "beta": 101.11}, "sites": [["Ti", "2a", 0, 0, 0], ["Ti", "4i", 0.4012, 0, 0.3006], ["Ni", "4i", 0.1375, 0, 0.4335], ["Ir", "4i", 0.3021, 0, 0.8555]], "relaxed_in": "r²SCAN", "starting_structure": "a calculated one from the Alexandria database"}, "values": {"unscreened_plasma_energy_of_free_electrons_eV": 2.91, "least_unscreened_plasma_energy_over_polarisations_eV": 2.78, "polarisation_of_plasmon_and_onset": "none, as they are those of the mean ε", "lowest_plasmon_eV": 13.52, "interband_onset_eV": null, "reflectance_percent": {"450 nm": 58, "550 nm": 58, "633 nm": 58, "650 nm": 58}, "permittivity_at_633_nm": {"ε1": 6.1, "ε2": 32}, "interband_ε2": {"0.5 eV": 71, "0.75 eV": 58, "1 eV": 37, "1.25 eV": 32, "1.5 eV": 35, "2 eV": 31, "3 eV": 25, "5 eV": 11}, "colour_CIELAB": {"L*": 81, "a*": 0, "b*": 0, "C*": 0}, "sunlight_absorbed_by_an_opaque_piece_percent": 40, "daylight_through_a_10_nm_film_percent": 14, "width_of_hyperbolic_range_eV": 0.0, "absorption_of_a_small_sphere_in_water_um2_per_um3": {"400 to 700 nm": 8.9, "700 to 1350 nm": 3.4}, "mean_interband_ε2_from_800_to_2500_nm": 45}, "ground_state": {"method": "r²SCAN", "program": "dft", "energy_above_hull_meV_per_atom": 106, "magnetic_order": "none"}, "notes_on_the_results": {"notes": ["The free electrons' plasma energy is 2.91 eV (3.1 at 50° from c, 2.9 along b and 2.8 at 39° from a). The mean ε₁ first rises through zero at 0.36 eV, but with an ε₂ of 97 that is too damped to count as a plasmon. The lowest zero that is sharp, or has little loss, is the plasmon at 13.52 eV.", "The mean ε₂ of the transitions between bands is already over 1 at 0.3 eV, the lowest energy that is looked at, so no onset is given. A clear window, in which it stays under 1 just above the plasmon, is looked for only where the plasmon lies under 5 eV.", "At 633 nm, depending on the polarisation, the reflectance runs from 54 to 62%, a contrast of 8 points.", "The absorption of a small sphere of it in water has no strong, clear peak between 0.5 and 5 eV, but rises to 47 μm² per μm³ by 5 eV. The sphere's plasmon needs ε₁ near −3.5 and a small ε₂.", "From 2.04 eV to 3.10 eV, ε₁ is negative for one polarisation and positive for another, and that is the widest of several such stretches. But to count as hyperbolic it has to be larger in size than ε₂ in both, and no such range is 0.05 eV wide. Within that stretch it comes nearest at 2.79 eV, where ε is −6.0 + 23i perpendicular to the ab plane and 7.2 + 28i along a."]}, "run_times": {"this_property": ["r²SCAN single point with independent-particle optics (7 atoms, 675 k-points, 120 bands, k·p interpolation between the k-points): 2.9 min on 4 vCPUs (Intel Xeon)."]}}